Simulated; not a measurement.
{"formula": "Pd6Zn5As", "space_group": "Immm", "property": "Bader charges", "method": {"name": "r²SCAN, with Bader's analysis of the density", "program": "our DFT code", "known_error": "In our tests on over 100 crystals, our DFT code's and VASP's mean charges of an element differed by 0.01 e in the median, and by about 0.3 e at most, in perchlorates, where our DFT code's match a calculation with all the electrons."}, "notes": ["Sites are numbered by element in the order of the structure's list, and are given only where an element's atoms differ by 0.05 e or more.", "A Bader charge is not an oxidation state: in a salt it's usually smaller, and in an alloy it also counts how the atoms share the space.", "Our own script averages the atoms' charges, and gives any maximum of the density on a bond between two like atoms of a non-metal or metalloid to those atoms.", "Electrons between the atoms, as in an electride, count as an atom's unless the density has a maximum there."], "structure": {"cell": {"a": 4.29, "b": 6.196, "c": 12.887}, "sites": [["Pd", "4g", 0, 0.2522, 0], ["Pd", "8l", 0, 0.2476, 0.3343], ["Zn", "2b", 0, 0.5, 0.5], ["Zn", "4i", 0, 0, 0.1658], ["Zn", "4j", 0.5, 0, 0.3253], ["As", "2c", 0.5, 0.5, 0]], "relaxed_in": "r²SCAN", "starting_structure": "a calculated one from the Alexandria database"}, "values": {"mean_charges_e": {"Pd": -0.41, "Zn": 0.5, "As": -0.04}, "charges_of_unlike_sites_e": {"Pd1": -0.37, "Pd2": -0.43}, "mean_basin_volumes_Å3": {"Pd": 16.6, "Zn": 11.3, "As": 15.3}}, "ground_state": {"method": "r²SCAN", "program": "our DFT code", "energy_above_hull_meV_per_atom": 67, "magnetic_order": "none"}, "run_times": {"this_property": ["Our DFT code, r²SCAN single point with Bader charges (12 atoms, 540 k-points): 12 s on 16 vCPUs (AMD EPYC)."]}}